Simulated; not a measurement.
{"formula": "GaAlSb2", "space_group": "R3m", "property": "surface energy and band edges", "of": {"face": "(0 1 -1 8)", "terminations": ["GaAlSb2, with GaAlSb2 at 2.17 Å beneath it as cut", "GaAlSb2, with GaAlSb2 at 2.17 Å beneath it as cut"]}, "method": {"name": "r²SCAN+rVV10 on a slab, with HSE06 for the band edges that are marked so", "program": "dft", "known_error": "In our tests on ten faces, ionisation energies were on average 0.4 eV off in HSE06 and 0.8 in r²SCAN, and up to 1.1 and 1.7 too low (MgO), and seven faces' affinities 0.3 and 0.4 eV off on average, and up to 0.9 and 1.2; the surface energy is untested."}, "notes": ["The cut breaks 3.8 Al–Sb (2.66 to 2.67 Å) and 3.8 Ga–Sb (2.65 Å) bonds per nm², for the two new faces together.", "The slab's two sides end in the same planes, but their atoms may lie differently, so its energy and stress are their means, and any pair of numbers has one for each.", "The slab is bare and stoichiometric. A learned potential (PET-OMat) chose its cut and starting positions, from which r²SCAN+rVV10 relaxed it, with its middle held. A reconstruction may have been missed.", "The remaining notes are on the crystal's structure and ground state.", "Without spin–orbit coupling, a narrow gap in r²SCAN+rVV10 of a compound of Sb, Te, Hg or Tl can be too wide as well as too narrow.", "With spin–orbit coupling a gap in r²SCAN+rVV10 is usually too narrow, so it needn't be nearer the real one than the gap without."], "structure": {"cell": {"a": 4.338, "c": 21.234}, "sites": [["Ga", "3a", 0, 0, 0], ["Al", "3a", 0, 0, 0.4997], ["Sb", "3a", 0, 0, 0.1246], ["Sb", "3a", 0, 0, 0.6253]], "relaxed_in": "r²SCAN+rVV10", "starting_structure": "a calculated one from the Materials Project", "slab": {"atoms": 40, "thickness_A": 21.7, "surface_cell": {"a": 4.34, "b": 12.27, "gamma": 90.0}}}, "values": {"mean_surface_energy_J_per_m2": 0.73, "ionisation_energy_eV": [4.84, 4.88], "electron_affinity_eV": [4.14, 4.18], "ionisation_energy_hse06_eV": [4.98, 5.02], "electron_affinity_hse06_eV": [3.93, 3.97], "mean_tensile_surface_stress_averaged_over_directions_N_per_m": 0.5, "outer_atoms_move_out_from_slab_middle_A": [{"Al": -0.51, "Sb": 0.27, "Ga": -0.52}, {"Al": -0.48, "Sb": 0.27, "Ga": -0.54}]}, "ground_state": {"method": "r²SCAN+rVV10", "program": "dft", "energy_above_hull_meV_per_atom": 3, "magnetic_order": "none"}, "notes_on_the_results": {"notes": ["The values leave out spin–orbit coupling, which takes the crystal's gap from 0.70 to 0.49 eV, and can move both band edges."]}, "run_times": {"this_property": ["The learned potential PET-OMat, first guess at the structure, which DFT may not use (4 atoms): 8 s on 4 vCPUs (Intel Xeon).", "The learned potential PET-OMat, screening and relaxations of candidate slabs, 5 runs (at most 128 atoms): from 26 s (1 face) to 2.1 min (12 faces) on 16 vCPUs, summing to 4.7 min.", "r²SCAN+rVV10 relaxation in a fixed cell, 4 runs (cell with vacuum): from 22 s (28 atoms, 12 k-points, 4 steps) to 39 s (40 atoms, 9 k-points, 5 steps) on 16 vCPUs (AMD EPYC), summing to 2.0 min.", "r²SCAN+rVV10 single point, 12 runs: from 17 s (28 atoms, 9 k-points, cell with vacuum) to 2.1 min (48 atoms, 52 k-points, cell with vacuum) on 16 vCPUs (AMD EPYC), summing to 12 min.", "r²SCAN+rVV10 single point, 14 runs: from 7 s (4 atoms, 256 k-points) to 2.4 min (40 atoms, 21 k-points, cell with vacuum) on 4 vCPUs, summing to 13 min.", "r²SCAN+rVV10 single point (40 atoms, 21 k-points, cell with vacuum): 4 s on one H100 GPU.", "r²SCAN+rVV10 single point with band energies, 2 runs (40 atoms, cell with vacuum): 55 s (21 k-points, bands at 21 k-points) and 80 s (16 k-points, bands at 20 k-points) on 16 vCPUs (AMD EPYC).", "r²SCAN+rVV10 single point with band energies, 2 runs (4 atoms, bands at 1 k-point): 3 s (108 k-points) and 9 s (196 k-points) on 4 vCPUs.", "HSE06 single point with band energies (4 atoms, 108 k-points, bands at 1 k-point): 10 s on 16 vCPUs (AMD EPYC).", "HSE06 single point, 2 runs (28 atoms, cell with vacuum): 11 min (9 k-points) and 19 min (8 k-points) on 16 vCPUs (AMD EPYC).", "Together these used 14 vCPU-hours and 4 s of an H100.", "These runs were for 7 cuts of its faces together."]}}